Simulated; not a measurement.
{"formula": "Ba4OSe2S", "space_group": "Imma", "property": "band gap", "method": {"name": "HSE06, without phonons or spin–orbit coupling, but for the values that name the coupling", "program": "dft", "known_error": "In our tests on 150 semiconductors to which it gave 1 to 4 eV, HSE06 missed the measured gap by 0.3 eV on average, and was up to about 1 eV too narrow in ionic ones."}, "notes": ["In our tests on 16 gaps under 4 eV, HSE06 with the coupling was 0.2 eV narrower than measured on average, and it can be 1 eV narrower in an ionic crystal."], "structure": {"cell": {"a": 8.932, "b": 8.907, "c": 12.536}, "sites": [["Ba", "8h", 0, 0.0202, 0.2527], ["Ba", "8i", 0.2446, 0.25, 0.4786], ["O", "4c", 0.25, 0.25, 0.25], ["Se", "4a", 0, 0, 0], ["Se", "4d", 0.25, 0.25, 0.75], ["S", "4b", 0, 0, 0.5]], "relaxed_in": "r²SCAN+rVV10", "starting_structure": "a calculated one from the Alexandria database"}, "values": {"band_gap_eV": 2.59, "gap_type": "direct", "valence_top_at": "Γ", "conduction_bottom_at": "Γ", "least_direct_gap_eV": 2.59, "band_gap_with_spin_orbit_eV": 2.52}, "ground_state": {"method": "r²SCAN+rVV10", "program": "dft", "energy_above_hull_meV_per_atom": 115, "band_gap_eV": 2.01, "magnetic_order": "none"}, "notes_on_the_results": {"notes": ["The gap with spin–orbit coupling is HSE06's, less the 0.07 eV that the coupling takes from the gap in r²SCAN on this structure."]}, "run_times": {"this_property": ["HSE06 single point with band energies (16 atoms, 3×3×3 k-mesh, bands at 5 k-points): 35 s on 16 vCPUs (AMD EPYC).", "r²SCAN single point, 2 runs (16 atoms): 12 s (3×3×3 k-mesh) and 17 s (72 k-points) on 4 vCPUs (AMD EPYC).", "r²SCAN single point with band energies (16 atoms, 3×3×3 k-mesh, bands at 55 k-points): 15 s on 16 vCPUs (AMD EPYC).", "r²SCAN single point with band energies (16 atoms, 3×3×3 k-mesh, bands at 4 k-points): 9 s on 4 vCPUs (AMD EPYC).", "r²SCAN+SOC single point with band energies (16 atoms, 3×3×3 k-mesh, with a search for the band edges over many further k-points): 20 s on 16 vCPUs (AMD EPYC).", "Together these used 21 vCPU-minutes.", "Of these, the runs added for a study of the band edges with spin–orbit coupling (methods run: r²SCAN, r²SCAN+SOC) used 12 vCPU-minutes.", "A calculation may also rest on runs that weren't added for it."]}}